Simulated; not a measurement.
{"formula": "La3Rh2Ge7", "space_group": "Cmmm", "property": "optical response and colour of a metal", "method": {"name": "r²SCAN", "program": "dft", "known_error": "In our tests on 21 metals, its reflectance near 633 nm missed the measured one by 4 percentage points in the median, but by 19 to 28 in copper, TiN and AuAl₂, and in an earlier test by 38 in VN."}, "notes": ["The spectrum is that of independent particles, without local fields or spin–orbit coupling. The free electrons' damping isn't calculated, but taken as 0.1 eV. The transitions between bands are smeared by 0.1 eV, and their lifetimes, which would smooth peaks and dips, are left out.", "A reflectance is a flat surface's at normal incidence, and the colour is that of its mirror reflection in daylight. They and ε are means over polarisations. The film is free-standing and has that mean ε, and the sunlight is AM1.5G. The sphere is far smaller than the wavelength, and a value for a range is a mean over photon energy.", "r²SCAN misplaces the f levels of La, so the transitions from or to them are unreliable.", "The lowest plasmon is taken as the first energy at which ε₁ rises through zero with an ε₂ under 2, or under 5 if that zero is sharp. The strongest peak of energy loss can lie far higher. Over 8 eV ε₁ often grazes zero, so the plasmon can be many eV wide, and another zero could have counted. Its energy hasn't been tested against measurement."], "values": {"unscreened_plasma_energy_of_free_electrons_eV": 3.75, "least_unscreened_plasma_energy_over_polarisations_eV": 2.44, "polarisation_of_plasmon_and_onset": "along a", "lowest_plasmon_eV": 14.21, "interband_onset_eV": null, "reflectance_percent": {"450 nm": 51, "550 nm": 53, "633 nm": 55, "650 nm": 55}, "permittivity_at_633_nm": {"ε1": 0.32, "ε2": 22}, "interband_ε2": {"0.5 eV": 59, "0.75 eV": 38, "1 eV": 31, "1.25 eV": 23, "1.5 eV": 25, "2 eV": 21, "3 eV": 13, "5 eV": 8.9}, "colour_CIELAB": {"L*": 78, "a*": -1, "b*": 2, "C*": 3}, "sunlight_absorbed_by_an_opaque_piece_percent": 42, "daylight_through_a_10_nm_film_percent": 22, "width_of_hyperbolic_range_eV": 0.0, "absorption_of_a_small_sphere_in_water_um2_per_um3": {"400 to 700 nm": 15, "700 to 1350 nm": 5.4}, "mean_interband_ε2_from_800_to_2500_nm": 33}, "structure": {"cell": {"a": 4.356, "b": 26.338, "c": 4.41}, "sites": [["La", "2a", 0, 0, 0], ["La", "4j", 0, 0.3169, 0.5], ["Rh", "4i", 0, 0.1286, 0], ["Ge", "2c", 0.5, 0, 0.5], ["Ge", "4i", 0, 0.2218, 0], ["Ge", "4i", 0, 0.4139, 0], ["Ge", "4j", 0, 0.0864, 0.5]], "relaxed_in": "r²SCAN", "starting_structure": "a calculated one from the Alexandria database"}, "ground_state": {"method": "r²SCAN", "program": "dft", "energy_above_hull_meV_per_atom": 66, "magnetic_order": "none"}, "notes_on_the_results": {"notes": ["The free electrons' plasma energy is 3.75 eV (4.5 along a, 2.4 along b and 4.0 along c). The plasmon is given for light polarised along a, where the crystal conducts best. That polarisation's ε₁ first rises through zero at 1.55 eV, but with an ε₂ of 21 that is too damped to count as a plasmon. The lowest zero that is sharp, or has little loss, is the plasmon at 14.21 eV.", "For light polarised along a, the ε₂ of the transitions between bands is already over 1 at 0.3 eV, the lowest energy that is looked at, so no onset is given. A clear window, in which it stays under 1 just above the plasmon, is looked for only where the plasmon lies under 5 eV.", "At 633 nm, by axis, ε is −0.96 + 18i along a, −1.4 + 26i along b and 3.3 + 21i along c. Depending on the polarisation, it reflects 53% along a, 59% along b and 52% along c, a contrast of 7 points.", "The absorption of a small sphere of it in water has no strong, clear peak between 0.5 and 5 eV, but rises to 57 μm² per μm³ by 5 eV. The sphere's plasmon needs ε₁ near −3.5 and a small ε₂.", "From 1.67 eV to 2.79 eV, ε₁ is negative for one polarisation and positive for another, and that is the widest of several such stretches. But to count as hyperbolic it has to be larger in size than ε₂ in both, and no such range is 0.05 eV wide. Within that stretch it comes nearest at 2.32 eV, where ε is 2.9 + 17i along a, 0.76 + 25i along b and −3.4 + 18i along c."]}, "run_times": {"this_property": ["r²SCAN single point with independent-particle optics (12 atoms, 240 k-points, 202 bands, k·p interpolation between the k-points): 5.3 min on 4 vCPUs (AMD EPYC)."]}}